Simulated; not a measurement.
{"formula": "Cu2InGaS4", "space_group": "I-42m", "property": "phonon spectrum", "method": {"name": "harmonic phonons by finite displacements in r²SCAN", "program": "The DFT code for the forces and phonopy 4.13 for the interpolation, with our own scripts for the force constants and sums", "known_error": "In our tests of r²SCAN on insulators without moments, the highest optical frequency at Γ, without any longitudinal shift, was typically 1.3% from the measured one (91 crystals) and the entropy at 298 K 1.2% (62), with nine in ten within about 6 and 4%, but one soft polar mode was 30% too low."}, "notes": ["The force constants are from frozen waves at 4 distinct wavevectors, on a superlattice that is at least 10 Å across.", "The LO–TO splitting is from Born charges and ε∞ found by perturbation theory with r²SCAN.", "The optical frequencies at Γ are without the shift of the longitudinal modes.", "The sums over the modes are given whether or not the crystal survives to each temperature, and leave out anharmonicity and thermal expansion.", "An instability between the calculated wavevectors could be missed, as could a weak one to a uniform strain.", "The Debye temperature is that of a Debye spectrum with the same mean frequency, and can lie far from the usual one, which rests on the sound waves.", "The dispersion's lines are in the reciprocal axes of the conventional cell, and run from Γ up to the wave that doubles the primitive cell. A point with * is interpolated, which is least sure for the lowest branches, and can make a real mode imaginary. At ζ = 0 the longitudinal modes have their shift for that direction.", "Wavevectors q are in the reciprocal axes of the conventional cell.", "The remaining notes are on the crystal's structure and ground state.", "r²SCAN puts Cu's and Ag's filled d levels too high, so such a compound's gap is typically 0.6 to 1.1 eV too narrow, and can close."], "values": {"has_imaginary_modes": false, "highest_frequency_cm-1": 370, "optical_frequencies_at_gamma_cm-1": [73, 73, 82, 92, 106, 106, 151, 166, 166, 241, 241, 280, 298, 306, 306, 308, 313, 328, 330, 330, 361], "highest_longitudinal_frequency_at_gamma_cm-1": 364, "frequencies_at_zone_boundary_cm-1": {"q = (1/2, 1/2, 0)": [58, 58, 62, 64, 64, 73, 93, 97, 138, 155, 160, 165, 243, 251, 280, 293, 298, 301, 310, 311, 325, 330, 345, 370], "q = (1/2, 0, 1/2)": [63, 67, 76, 76, 86, 94, 101, 102, 127, 145, 152, 157, 260, 266, 276, 277, 294, 299, 302, 316, 330, 341, 356, 357], "q = (0, 0, 1)": [64, 64, 67, 67, 70, 78, 95, 95, 117, 135, 172, 172, 251, 251, 274, 285, 302, 302, 305, 327, 328, 328, 342, 367]}, "dispersion_cm-1": {"(ζ, 0, 0)": {"ζ = 0": [0, 0, 0, 73, 74, 82, 92, 106, 106, 151, 166, 166, 241, 255, 280, 298, 306, 308, 313, 314, 328, 329, 354, 361], "ζ = 1/4*": [40, 48, 69, 75, 78, 83, 92, 103, 105, 152, 160, 162, 249, 263, 275, 290, 301, 305, 309, 314, 328, 334, 358, 359], "ζ = 1/2*": [61, 69, 74, 75, 89, 97, 98, 102, 124, 149, 150, 158, 261, 267, 271, 280, 296, 297, 304, 314, 331, 341, 352, 361], "ζ = 3/4*": [63, 71, 72, 77, 78, 85, 96, 97, 123, 138, 164, 168, 255, 256, 273, 287, 298, 300, 300, 321, 328, 335, 352, 360], "ζ = 1": [64, 64, 67, 67, 70, 78, 95, 95, 117, 135, 172, 172, 251, 251, 274, 285, 302, 302, 305, 327, 328, 328, 342, 367]}, "(ζ, ζ, 0)": {"ζ = 0": [0, 0, 0, 73, 74, 82, 92, 106, 106, 151, 166, 166, 241, 255, 280, 298, 306, 308, 313, 314, 328, 329, 354, 361], "ζ = 1/8*": [24, 34, 55, 73, 79, 81, 92, 103, 106, 151, 162, 165, 243, 261, 277, 294, 303, 308, 310, 316, 327, 330, 357, 361], "ζ = 1/4*": [43, 62, 71, 74, 79, 91, 93, 97, 110, 153, 155, 165, 246, 266, 275, 287, 296, 306, 310, 314, 328, 330, 353, 365], "ζ = 3/8*": [55, 65, 67, 71, 72, 79, 87, 97, 131, 152, 158, 165, 246, 253, 282, 288, 296, 301, 310, 314, 326, 330, 347, 369], "ζ = 1/2": [58, 58, 62, 64, 64, 73, 93, 97, 138, 155, 160, 165, 243, 251, 280, 293, 298, 301, 310, 311, 325, 330, 345, 370]}, "(0, 0, ζ)": {"ζ = 0": [0, 0, 0, 73, 73, 82, 93, 106, 106, 152, 166, 166, 241, 241, 280, 298, 306, 306, 313, 328, 329, 329, 332, 364], "ζ = 1/4*": [21, 21, 37, 73, 73, 80, 92, 105, 105, 151, 167, 167, 242, 242, 279, 300, 306, 306, 310, 322, 329, 329, 340, 364], "ζ = 1/2*": [40, 40, 68, 73, 73, 76, 90, 101, 101, 148, 169, 169, 246, 246, 276, 299, 302, 304, 304, 322, 329, 329, 344, 364], "ζ = 3/4*": [55, 55, 71, 71, 72, 79, 97, 97, 103, 141, 171, 171, 249, 249, 275, 289, 303, 303, 304, 325, 328, 328, 344, 366], "ζ = 1": [64, 64, 67, 67, 70, 78, 95, 95, 117, 135, 172, 172, 251, 251, 274, 285, 302, 302, 305, 327, 328, 328, 342, 367]}}, "density_of_states": {"bin_width_cm-1": 20, "percent_of_modes": [0, 1, 4, 16, 12, 3, 3, 7, 5, 0, 0, 0, 6, 6, 10, 11, 9, 5, 3]}, "mean_frequency_cm-1": 203, "mean_frequency_by_element_cm-1": {"Cu": 113, "In": 124, "Ga": 179, "S": 274}, "debye_temperature_of_the_mean_frequency_K": 390, "widest_gap_cm-1": 69, "branch_groups": [{"branches": 12, "range_cm-1": [0, 172], "kinetic_energy_percent": {"Cu": 46, "In": 21, "Ga": 18, "S": 15}}, {"branches": 12, "range_cm-1": [241, 370], "kinetic_energy_percent": {"S": 85}}], "zero_point_energy_meV_per_atom": 37.8, "vibrational_free_energy_meV_per_atom": {"50 K": 37, "100 K": 33, "200 K": 16, "298 K": -12, "600 K": -138, "1000 K": -364}, "vibrational_entropy_J_per_K_mol_atoms": {"50 K": 3.8, "100 K": 10.8, "200 K": 22.6, "298 K": 31.3, "600 K": 47.8, "1000 K": 60.3}, "isochoric_heat_capacity_J_per_K_mol_atoms": {"50 K": 6.9, "100 K": 13.5, "200 K": 20.3, "298 K": 22.6, "600 K": 24.3, "1000 K": 24.7}, "isochoric_specific_heat_at_298_K_J_per_g_K": 0.411, "mean_on_site_force_constant_N_per_m": {"Cu": 61, "In": 153, "Ga": 172, "S": 155}, "rms_displacement_along_one_axis_at_298_K_Å": {"Cu": 0.125, "In": 0.099, "Ga": 0.092, "S": 0.093}, "rms_displacement_along_one_axis_at_0_K_Å": {"Cu": 0.053, "In": 0.041, "Ga": 0.043, "S": 0.05}, "rms_displacement_by_axis_at_298_K_Å": {"Cu": {"c": 0.127, "perpendicular to c": 0.124}, "In": {"c": 0.104, "perpendicular to c": 0.097}, "Ga": {"c": 0.092, "perpendicular to c": 0.092}, "S": {"c": 0.091, "perpendicular to c": 0.095}}}, "structure": {"cell": {"a": 5.427, "c": 10.775}, "sites": [["Cu", "4d", 0, 0.5, 0.25], ["In", "2a", 0, 0, 0], ["Ga", "2b", 0, 0, 0.5], ["S", "8i", 0.2346, 0.2346, 0.3672]], "relaxed_in": "r²SCAN", "starting_structure": "a calculated one from the Alexandria database"}, "ground_state": {"method": "r²SCAN", "program": "dft", "energy_above_hull_meV_per_atom": 3, "magnetic_order": "none"}, "notes_on_the_results": {"notes": ["The zone's boundary is listed only where a wave doubles the cell. The softest mode there has 58% of its kinetic energy on In, 22% on Ga and 20% on S, and moves the atoms mostly perpendicular to c. In moves furthest."]}, "run_times": {"this_property": ["r²SCAN single point (8 atoms, 8×8×8 k-mesh): 19 s on 4 vCPUs (AMD EPYC).", "r²SCAN single point, 34 runs: from 14 s (8 atoms, 8×8×8 k-mesh) to 55 s (16 atoms, 256 k-points) on 16 vCPUs (AMD EPYC), summing to 18 min.", "r²SCAN DFPT permittivity and Born charges with their ground state (8 atoms, 245 k-points, further k-points of its own for the field's response): 1.9 min on 4 vCPUs (Intel Xeon 6975P-C).", "phonopy, phonon spectrum and thermal properties from given force constants (8 atoms): 2 s on 4 vCPUs (AMD EPYC).", "phonopy, phonon density of states from given force constants (8 atoms): 2 s on 4 vCPUs (AMD EPYC).", "phonopy, phonon dispersion from given force constants (8 atoms): 2 s on 4 vCPUs (AMD EPYC).", "Together these used 5.0 vCPU-hours."]}}